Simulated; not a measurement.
{"formula": "Sc4CSe3", "space_group": "I4/mmm", "property": "Bader charges", "method": {"name": "r²SCAN, with Bader's analysis of the density", "program": "our DFT code", "known_error": "In our tests on over 100 crystals, our DFT code's and VASP's mean charges of an element differed by 0.01 e in the median, and by about 0.3 e at most, in perchlorates, where our DFT code's match a calculation with all the electrons."}, "notes": ["Sites are numbered by element in the order of the structure's list, and are given only where an element's atoms differ by 0.05 e or more.", "A Bader charge is not an oxidation state: in a salt it's usually smaller, and in an alloy it also counts how the atoms share the space.", "Our own script averages the atoms' charges, and gives any maximum of the density on a bond between two like atoms of a non-metal or metalloid to those atoms.", "Electrons between the atoms, as in an electride, count as an atom's unless the density has a maximum there."], "caution": "The crystal's structure or ground state is in some doubt; see the notes after the results.", "values": {"mean_charges_e": {"Sc": 1.65, "C": -2.19, "Se": -1.47}, "charges_of_unlike_sites_e": {"Se1": -1.42, "Se2": -1.49}, "mean_basin_volumes_Å3": {"Sc": 11.0, "C": 21.4, "Se": 28.3}}, "structure": {"cell": {"a": 5.283, "c": 10.77}, "sites": [["Sc", "4c", 0, 0.5, 0], ["Sc", "4e", 0, 0, 0.2028], ["C", "2a", 0, 0, 0], ["Se", "2b", 0, 0, 0.5], ["Se", "4d", 0, 0.5, 0.25]], "relaxed_in": "r²SCAN", "starting_structure": "a guess, made by putting other elements into a structure that a learned potential had relaxed, and scaling its cell"}, "ground_state": {"method": "r²SCAN", "program": "our DFT code", "energy_above_hull_meV_per_atom": 113, "magnetic_order": "none"}, "notes_on_the_results": {"notes": ["The remaining notes are on the crystal's structure and ground state.", "Another structure of this formula, one from Alexandria in space group Cmmm, lies 94 meV per atom below the crystal."]}, "run_times": {"this_property": ["Our DFT code, r²SCAN single point with Bader charges (8 atoms, 600 k-points): 28 s on 4 vCPUs (AMD EPYC)."]}}